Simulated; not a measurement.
{"formula": "GeSi2P4", "space_group": "P-42m", "property": "band gap", "method": {"name": "HSE06, without phonons or spin–orbit coupling, but for the values that name the coupling", "program": "dft"}, "notes": ["The change that spin–orbit coupling makes to the gap is from HSE06 made self-consistent with it."], "caution": "The crystal's structure or ground state is in some doubt; see the notes after the results.", "structure": {"cell": {"a": 5.097, "c": 5.192}, "sites": [["Ge", "1a", 0, 0, 0], ["Si", "2f", 0.5, 0, 0.5], ["P", "4n", 0.2785, 0.2785, 0.2343]], "relaxed_in": "r²SCAN", "starting_structure": "a calculated one from the Alexandria database"}, "values": {"band_gap_eV": 0.4, "gap_type": "direct", "valence_top_at": "Γ", "conduction_bottom_at": "Γ", "least_direct_gap_eV": 0.4, "band_gap_with_spin_orbit_eV": 0.4, "least_direct_gap_with_spin_orbit_eV": 0.4}, "ground_state": {"method": "r²SCAN", "program": "dft", "energy_above_hull_meV_per_atom": 51, "band_gap_eV": 0.0, "magnetic_order": "none"}, "notes_on_the_results": {"notes": ["The remaining notes are on the crystal's structure and ground state.", "The ground state's bands, in r²SCAN, touch or overlap only slightly, and that functional can close a real gap."], "on_the_method": {"known_error": "In our tests on 27 semiconductors to which it gave under 1 eV, HSE06 missed the measured gap by 0.2 eV on average."}}, "run_times": {"this_property": ["HSE06 single point with band energies, 2 runs (7 atoms, 108 k-points, bands at 3 k-points): 17 to 20 s each on 16 vCPUs (AMD EPYC).", "r²SCAN+SOC single point with band energies (7 atoms, 200 k-points, with a search for the band edges over many further k-points): 10 s on 16 vCPUs (AMD EPYC).", "HSE06+SOC single point (7 atoms, 108 k-points): 77 s on 16 vCPUs (AMD EPYC).", "HSE06+SOC single point with band energies, 2 runs (7 atoms, 108 k-points, bands at 3 k-points): 2.3 to 2.8 min each on 16 vCPUs (AMD EPYC).", "Together these used 1.9 vCPU-hours."]}}